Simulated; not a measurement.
{"formula": "CuNb2O6", "space_group": "Pbcn", "property": "lattice thermal conductivity", "of": {"temperature_K": 300}, "method": {"name": "the phonons' Boltzmann equation with three-phonon, four-phonon and isotope scattering but none by spins, and wave-like tunnelling between branches, on forces from r²SCAN", "program": "The DFT code, phono3py 4.13 and FourPhonon 1.3, with our own scripts for the force constants", "known_error": "In our test of r²SCAN near 300 K on 44 crystals that are bonded in three dimensions, it lay typically 13% above single crystals' measured values and 50% above polycrystals', and one in ten was off by a factor of 2. None of those was a metal or a magnet, or held hydrogen."}, "notes": ["The conductivity is a mean over directions, for the perfect lattice as it is at 0 K, whether or not that survives to this temperature.", "The force constants were fitted to the forces in 40 randomly displaced supercells, with Born charges found by perturbation theory with PBEsol+U, on the crystal as relaxed in that, with a U of 7 eV on Cu.", "The forces are those of the antiferromagnetic state that was calculated, at 0 K. Heat that the spins carry is left out, and so is their scattering of phonons. That scattering would lower the lattice's part, above all where the spins are disordered. In our test at 300 K, MnF₂, MnO and MnTe, and NiO and Fe₂O₃ with a U, came out at 0.7 to 1.4 times their measured conductivities, but Cr₂O₃ at 3.4 times.", "The strongest bonds set the cubic forces' share, which says little of a loosely held atom.", "The carriers' medians are weighted by the heat that each mode carries, and that of the free path needn't be the product of the other two. These medians follow whichever modes still carry the heat, so more scattering can raise them.", "Branches are counted from the lowest at each wavevector.", "The phonons' mesh has 147 wavevectors, and a listed mode's share of the heat is that of all its equivalent wavevectors together. The modes nearest Γ also stand for the longer waves that the mesh misses, so their shares, and those of the lowest frequencies, depend on the mesh.", "Tunnelling between branches is in the conductivity, and is left out of the shares of the heat and of the medians.", "The grains' walls are taken to scatter every phonon. The values by axis within one grain have the bulk crystal's tunnelling.", "An element's sites are numbered in the order in which the structure lists them.", "The heat capacity and the diffusivity too are the vibrations' alone.", "Wavevectors q are in the reciprocal axes of the conventional cell.", "The remaining notes are on the crystal's structure and ground state.", "r²SCAN can choose the wrong magnetic order, or give one to a crystal that really has none."], "caution": "The crystal's structure or ground state is in some doubt; see the notes after the results.", "values": {"conductivity_W_per_m_K": 4.7, "conductivity_by_axis_W_per_m_K": {"a": 3.5, "b": 5.5, "c": 5.0}, "isotopically_pure_conductivity_W_per_m_K": 4.7, "conductivity_in_100_nm_grains_W_per_m_K": 3.7, "conductivity_by_axis_within_one_100_nm_grain_W_per_m_K": {"a": 2.8, "b": 4.2, "c": 4.0}, "frequency_below_which_heat_is_carried_in_100_nm_grains_cm-1": {"50%": 86, "90%": 263}, "percent_of_heat_by_the_lowest_three_branches_in_100_nm_grains": 48, "lattice_thermal_diffusivity_mm2_per_s": 1.7, "isochoric_heat_capacity_MJ_per_m3_K": 2.77, "heat_carriers": {"median_free_path_nm": 21, "median_speed_km_per_s": 3.0, "median_lifetime_ps": 6.6, "percent_of_heat_capacity_that_carries_half_the_heat": 1.2}, "frequency_below_which_heat_is_carried_cm-1": {"50%": 71, "90%": 219}, "percent_of_heat_by_frequency_cm-1": {"0 to 50": 29, "50 to 100": 40, "100 to 150": 12, "150 to 200": 7, "200 to 250": 4, "250 to 300": 2, "300 to 350": 2, "over 350": 4}, "percent_of_heat_by_branch": {"1": 24, "2": 22, "3": 11, "4": 6, "5": 6, "6": 2, "7 to 108": 29}, "modes_that_carry_the_most_heat": [{"branch": 1, "at": "q = (1/3, 1/7, 1/7)", "equivalent_wavevectors": 8, "frequency_cm-1": 48, "speed_km_per_s": 3.2, "lifetime_ps": 18, "percent_of_heat": 3.7}, {"branch": 3, "at": "q = (0, 1/7, 0)", "equivalent_wavevectors": 2, "frequency_cm-1": 58, "speed_km_per_s": 6.3, "lifetime_ps": 15, "percent_of_heat": 3.6}, {"branch": 1, "at": "q = (1/3, 0, 1/7)", "equivalent_wavevectors": 4, "frequency_cm-1": 39, "speed_km_per_s": 3.1, "lifetime_ps": 30, "percent_of_heat": 3.3}, {"branch": 1, "at": "q = (0, 1/7, 0)", "equivalent_wavevectors": 2, "frequency_cm-1": 29, "speed_km_per_s": 3.4, "lifetime_ps": 41, "percent_of_heat": 3.0}, {"branch": 2, "at": "q = (0, 0, 1/7)", "equivalent_wavevectors": 2, "frequency_cm-1": 31, "speed_km_per_s": 3.3, "lifetime_ps": 36, "percent_of_heat": 2.8}, {"branch": 2, "at": "q = (1/3, 1/7, 0)", "equivalent_wavevectors": 4, "frequency_cm-1": 37, "speed_km_per_s": 3.1, "lifetime_ps": 22, "percent_of_heat": 2.3}, {"branch": 2, "at": "q = (1/3, 0, 1/7)", "equivalent_wavevectors": 4, "frequency_cm-1": 43, "speed_km_per_s": 3.5, "lifetime_ps": 15, "percent_of_heat": 2.1}, {"branch": 5, "at": "q = (1/3, 1/7, 0)", "equivalent_wavevectors": 4, "frequency_cm-1": 78, "speed_km_per_s": 5.4, "lifetime_ps": 6.5, "percent_of_heat": 2.1}], "heat_capacity_weighted_anharmonic_linewidth_percent_of_frequency": 1.9, "cubic_forces_at_classical_thermal_displacements_percent_of_harmonic": 15, "four_phonon_percent_of_heat_carrying_phonons_scattering": 7, "tunnelling_percent_of_conductivity": 14}, "structure": {"cell": {"a": 14.132, "b": 5.605, "c": 5.138}, "sites": [["Cu", "4c", 0, 0.1693, 0.25], ["Nb", "8d", 0.1594, 0.3152, 0.7106], ["O", "8d", 0.0843, 0.0901, 0.8448], ["O", "8d", 0.0919, 0.399, 0.3917], ["O", "8d", 0.2408, 0.3688, 0.0366]], "relaxed_in": "r²SCAN", "starting_structure": "a measured one from the Crystallography Open Database"}, "ground_state": {"method": "r²SCAN", "program": "dft", "energy_above_hull_meV_per_atom": 6, "magnetic_order": "antiferromagnetic"}, "notes_on_the_results": {"notes": ["The conductivity would be 8% higher without four-phonon scattering, and 1% lower in the relaxation-time approximation.", "Our own correction for the longest sound waves, which phono3py's mesh samples poorly, gives 13% of the conductivity.", "Tunnelling isn't calculated again for the mean values without four-phonon scattering, with one isotope of each element and in grains, but is held at 0.63 W/(m K).", "By the fitted force constants, the lowest optical mode at Γ is 64 cm⁻¹, moving the atoms mostly along c, with 72% of its kinetic energy on Nb and 28% on O (12% on O3); and the lowest mode of the waves that double the cell, at q = (1/2, 0, 0), is 36 cm⁻¹, moving the atoms mostly along c, with 57% of its kinetic energy on Nb, 29% on O (10% on O1) and 14% on Cu. Under 40 cm⁻¹ the fit can be off by tens of cm⁻¹, and can hide a weak instability.", "A separate calculation of its harmonic spectrum, by frozen waves, found no imaginary mode at its own wavevectors.", "The remaining notes are on the crystal's structure and ground state.", "Without a U, the gap in r²SCAN of a compound with moments on an open d shell can be several times too narrow."]}, "run_times": {"this_property": ["Drawing of randomly displaced supercells: 2 s on 4 vCPUs (Intel Xeon).", "r²SCAN single point, 44 runs (spin-polarised): from 64 s (144 atoms, 4 k-points) to 7.5 min (180 atoms, 16 k-points) on 16 vCPUs (AMD EPYC), summing to 1.7 h.", "PBEsol+U single point, 2 runs (36 atoms, 24 k-points, spin-polarised): 39 to 57 s each on 4 vCPUs (AMD EPYC).", "PBEsol+U single point (36 atoms, 100 k-points, spin-polarised): 45 s on 16 vCPUs (AMD EPYC).", "PBEsol+U search for the lowest filling of the orbitals (36 atoms, 9 k-points, spin-polarised, light settings): 65 s on 4 vCPUs (AMD EPYC).", "PBEsol+U relaxation (36 atoms, 24 k-points, spin-polarised, 7 steps): 46 s on 16 vCPUs (AMD EPYC).", "PBEsol+U single point with band energies, 2 runs (36 atoms, 100 k-points, spin-polarised): 46 s (bands at 12 k-points) and 68 s (bands at 40 k-points) on 16 vCPUs (AMD EPYC).", "PBEsol+U DFPT permittivity and Born charges with their ground state (36 atoms, 40 k-points, 160-point k-mesh for the field's response in a reduced basis, spin-polarised): 10 min on 16 vCPUs (AMD EPYC).", "phono3py and FourPhonon, phonon Boltzmann transport with three-phonon scattering and randomly sampled four-phonon processes, after a fit of force constants to given forces (36 atoms, 147 three-phonon q-points): 8.3 min on 16 vCPUs (Intel Xeon).", "Together these used 33 vCPU-hours."]}}